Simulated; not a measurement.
{"formula": "CuAlSe2", "space_group": "I-42d", "property": "relaxed structure and ground state", "method": {"name": "vdW-DF-cx", "program": "VASP 6.6.1", "in_general": "The crystal is relaxed with density functional theory in VASP, a plane-wave PAW code, using vdW-DF-cx, a nonlocal van der Waals functional, with spin. DFT starts from a learned potential's guess (PET-MAD or PET-OMat) where that lies near the starting structure, and from the starting structure too where the guess goes far. A few collinear magnetic orders are tried wherever a moment survives, and the relaxation keeps the starting symmetry unless such an order lowers it. All this is at 0 K, for perfectly ordered crystals, without zero-point energy, spin–orbit coupling or a Hubbard U. VASP gives the energies, forces and stresses, and our own optimiser moves the atoms and the cell, with the stress corrected for the finite cutoff."}, "values": {"volume_Å3_per_atom": 21.59, "density_g_per_cm3": 4.78, "formation_energy_eV_per_atom": -0.598, "band_gap_eV": 0.96, "least_direct_gap_eV": 0.96, "magnetic_order": "none"}, "structure": {"cell": {"a": 5.59, "c": 11.055}, "sites": [["Cu", "4a", 0, 0, 0], ["Al", "4b", 0, 0, 0.5], ["Se", "8d", 0.2492, 0.25, 0.125]], "relaxed_in": "vdW-DF-cx", "starting_structure": "a measured one from the Crystallography Open Database", "before_relaxation": {"space_group": "I-42d", "cell": {"a": 5.617, "c": 10.922}, "sites": [["Cu", "4a", 0, 0, 0], ["Al", "4b", 0, 0, 0.5], ["Se", "8d", 0.26, 0.25, 0.125]]}}, "measured": ["Measured at an unlisted temperature: a = 5.617 Å and c = 10.922 Å (Hahn et al., Zeitschrift für anorganische und allgemeine Chemie 271, 153, 1953; COD 1542202). The relaxed volume is 0.2% larger. In the measured cell, the relaxed fractional coordinates put every atom within 0.07 Å of its measured place."], "notes_on_the_results": {"notes": ["Relaxed CuAlSe₂: space group I-42d, 8 atoms in the primitive cell, 21.59 Å³ per atom, 4.78 g/cm³", "Neighbours: Cu has 4 Se at 2.41 Å [CuSe₄ tetrahedron]. Al has 4 Se at 2.41 Å [AlSe₄ tetrahedron]. Se has 2 Cu at 2.41 Å and 2 Al at 2.41 Å. The shortest Cu–Cu distance is 3.93 Å, Cu–Al 3.93 Å and Al–Al 3.93 Å.", "Formation energy: −0.598 eV per atom, from fcc Cu (space group Fm-3m), fcc Al (space group Fm-3m) and trigonal Se (space group P3_121).", "Magnetism: no moments survive from a start with parallel spins.", "Band gap (vdW-DF-cx): 0.96 eV, direct, at Γ."]}, "run_times": {"this_calculation": ["VASP, vdW-DF-cx single point, 3 runs (8 atoms): from 21 s (32 k-points, spin-polarised, light settings) to 34 s (147 k-points) on 16 vCPUs, summing to 87 s.", "The learned potential PET-OMat, finite-difference Hessian to precondition DFT's relaxation (8 atoms): 9 s on 4 vCPUs (AMD EPYC).", "VASP, vdW-DF-cx relaxation (8 atoms, 75 k-points, 3 steps): 63 s on 16 vCPUs (Intel Xeon).", "VASP, vdW-DF-cx single point with band energies (8 atoms, 147 k-points, bands at 93 k-points): 48 s on 16 vCPUs (Intel Xeon).", "Together these used 53 vCPU-minutes."]}}